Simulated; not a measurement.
{"series": "On α-cristobalite SiO₂(101) with 4.9 F per nm², Si(CH₃)₃L hands one L to one Si atom, and leaves with one of the surface's halogen atoms", "what_changes": "the ligand L", "about": "These values are gathered from the members' own records, and the series may have further members that aren't given here. A pair of members is compared in the methods that have both. The methods disagree on it if two put it in opposite orders, each by more than any stated margin, and it's otherwise too close to tell if one is within that margin. Signs are counted likewise. A percentage is null where the mean size is within the margin. Agreement between methods doesn't show that they're right.", "quantities": [{"quantity": "the barrier from the lowest earlier minimum on the surface to the saddle, in eV", "methods_and_checks": ["A model of a step in thermal atomic layer etching. Materials and reagents are varied systematically, so this pair needn't be a known or workable etch. A star marks what is bound to the surface. Each gas is the one written molecule, though some would condense or form dimers, as those of Al and Ga do strongly. Plane-wave PAW DFT on slabs in the DFT code, with no zero-point terms. A learned potential proposed the structures, r²SCAN+rVV10 converged them, and any other method is a single point on those. This sort missed our check against the temperatures at which chlorosilanes begin to exchange Cl for F on fluoride powders, which tests only an order. Over 14 cases, the path's highest point over the free reagent in r²SCAN+rVV10 put 16 of 22 like pairs (73%) in the measured order, where the mark was 75% and chance gives 50%. No other reagent or sort of surface was tested. Si(CH₃)₄, which doesn't react, lay above SiCl₄ on 5 of the 5 fluorides that have both values, where the mark was 5 of 6. No single step's measured barrier was found. RPBE has no dispersion term, so can put a state that dispersion binds, as it does a large adsorbed molecule, far too high. The methods' agreement is therefore also counted without it. A value “on a cluster” is a hybrid's on the slab, corrected to the named method on a cluster that is cut from it, and so isn't independent of that hybrid's. A search with twice the effort and another seed led DFT to a highest saddle or a product over 0.1 eV lower in 8 of 28 repeated cases (by up to 1.19 eV), and to another sort of outcome in 3. On bare oxides alone, it found a lower one in 4 of 7. "], "members": [{"member": "Br", "note": "F* + SiBr(CH₃)₃ → Br* + SiF(CH₃)₃. Si goes to a terminal F of the same Si atom.", "r²SCAN+rVV10": 1.91, "CCSD(T) on a cluster": 2.07, "HSE06-D3(BJ)": 1.96, "rev-vdW-DF2": 1.84, "RPBE": 2.08, "ωB97M-V": 1.88}, {"member": "CH₃", "note": "F* + Si(CH₃)₄ → CH₃* + SiF(CH₃)₃. Si goes to a terminal F of the same Si atom.", "r²SCAN+rVV10": 2.52, "CCSD(T) on a cluster": 2.76, "HSE06-D3(BJ)": 2.58, "rev-vdW-DF2": 2.45, "RPBE": 2.92, "ωB97M-V": 2.51}, {"member": "Cl", "note": "F* + SiCl(CH₃)₃ → Cl* + SiF(CH₃)₃. Si goes to a terminal F of the same Si atom.", "r²SCAN+rVV10": 1.93, "CCSD(T) on a cluster": 2.11, "HSE06-D3(BJ)": 1.96, "rev-vdW-DF2": 1.83, "RPBE": 2.04, "ωB97M-V": 1.91}, {"member": "NMe₂", "note": "F* + Si(CH₃)₃(NMe₂) → NMe₂* + SiF(CH₃)₃. NMe₂ is dimethylamide. Si goes to a terminal F of the same Si atom.", "r²SCAN+rVV10": 1.2, "CCSD(T) on a cluster": 1.27, "HSE06-D3(BJ)": 1.21, "rev-vdW-DF2": 1.19, "RPBE": 1.82, "ωB97M-V": 1.21}, {"member": "OCH₃", "note": "F* + Si(CH₃)₃(OCH₃) → OCH₃* + SiF(CH₃)₃. Si goes to a terminal F of the same Si atom. No path was converged up to one of its minima, so a higher saddle may lie there. Its own record lists a doubt.", "r²SCAN+rVV10": 1.13, "CCSD(T) on a cluster": 1.23, "HSE06-D3(BJ)": 1.23, "rev-vdW-DF2": 1.15, "RPBE": 1.66, "ωB97M-V": 1.1}], "agreement": {"margin": 0.03, "all methods but CCSD(T) on a cluster and RPBE": {"on_each_member's_sign": {"agree": 5, "disagree": 0}, "on_each_pair's_order": {"agree": 8, "disagree": 0, "too_close_to_tell": 2}}, "all methods": {"on_each_member's_sign": {"agree": 5, "disagree": 0}, "on_each_pair's_order": {"agree": 8, "disagree": 1, "too_close_to_tell": 1}}, "HSE06-D3(BJ) against r²SCAN+rVV10": {"on_each_member's_sign": {"agree": 5, "disagree": 0}, "on_each_pair's_order": {"agree": 8, "disagree": 0, "too_close_to_tell": 2}, "mean_difference": 0.05, "mean_absolute_difference_as_percent_of_the_mean_size": 2.9, "mean_absolute_difference_in_changes_between_members_as_percent_of_their_mean_size": 6.0}, "rev-vdW-DF2 against r²SCAN+rVV10": {"on_each_member's_sign": {"agree": 5, "disagree": 0}, "on_each_pair's_order": {"agree": 9, "disagree": 0, "too_close_to_tell": 1}, "mean_difference": -0.046, "mean_absolute_difference_as_percent_of_the_mean_size": 3.1, "mean_absolute_difference_in_changes_between_members_as_percent_of_their_mean_size": 8.5}, "ωB97M-V against r²SCAN+rVV10": {"on_each_member's_sign": {"agree": 5, "disagree": 0}, "on_each_pair's_order": {"agree": 9, "disagree": 0, "too_close_to_tell": 1}, "mean_difference": -0.016, "mean_absolute_difference_as_percent_of_the_mean_size": 1.2, "mean_absolute_difference_in_changes_between_members_as_percent_of_their_mean_size": 2.8}, "CCSD(T) on a cluster against r²SCAN+rVV10": {"on_each_member's_sign": {"agree": 5, "disagree": 0}, "on_each_pair's_order": {"agree": 9, "disagree": 0, "too_close_to_tell": 1}, "mean_difference": 0.15, "mean_absolute_difference_as_percent_of_the_mean_size": 8.6, "mean_absolute_difference_in_changes_between_members_as_percent_of_their_mean_size": 12.0}, "RPBE against r²SCAN+rVV10": {"on_each_member's_sign": {"agree": 5, "disagree": 0}, "on_each_pair's_order": {"agree": 9, "disagree": 0, "too_close_to_tell": 1}, "mean_difference": 0.366, "mean_absolute_difference_as_percent_of_the_mean_size": 21.1, "mean_absolute_difference_in_changes_between_members_as_percent_of_their_mean_size": 39.3}}}, {"quantity": "the largest rise on the whole way from the reactants to the products, any desorption included, in eV", "methods_and_checks": ["A model of a step in thermal atomic layer etching. Materials and reagents are varied systematically, so this pair needn't be a known or workable etch. A star marks what is bound to the surface. Each gas is the one written molecule, though some would condense or form dimers, as those of Al and Ga do strongly. Plane-wave PAW DFT on slabs in the DFT code, with no zero-point terms. A learned potential proposed the structures, r²SCAN+rVV10 converged them, and any other method is a single point on those. This sort missed our check against the temperatures at which chlorosilanes begin to exchange Cl for F on fluoride powders, which tests only an order. Over 14 cases, the path's highest point over the free reagent in r²SCAN+rVV10 put 16 of 22 like pairs (73%) in the measured order, where the mark was 75% and chance gives 50%. No other reagent or sort of surface was tested. Si(CH₃)₄, which doesn't react, lay above SiCl₄ on 5 of the 5 fluorides that have both values, where the mark was 5 of 6. No single step's measured barrier was found. RPBE has no dispersion term, so can put a state that dispersion binds, as it does a large adsorbed molecule, far too high. The methods' agreement is therefore also counted without it. A value “on a cluster” is a hybrid's on the slab, corrected to the named method on a cluster that is cut from it, and so isn't independent of that hybrid's. A search with twice the effort and another seed led DFT to a highest saddle or a product over 0.1 eV lower in 8 of 28 repeated cases (by up to 1.19 eV), and to another sort of outcome in 3. On bare oxides alone, it found a lower one in 4 of 7. "], "members": [{"member": "Br", "note": "F* + SiBr(CH₃)₃ → Br* + SiF(CH₃)₃. Si goes to a terminal F of the same Si atom.", "r²SCAN+rVV10": 1.91, "CCSD(T) on a cluster": 2.07, "HSE06-D3(BJ)": 1.96, "rev-vdW-DF2": 1.84, "RPBE": 2.34, "ωB97M-V": 1.88}, {"member": "CH₃", "note": "F* + Si(CH₃)₄ → CH₃* + SiF(CH₃)₃. Si goes to a terminal F of the same Si atom.", "r²SCAN+rVV10": 2.52, "CCSD(T) on a cluster": 2.76, "HSE06-D3(BJ)": 2.58, "rev-vdW-DF2": 2.45, "RPBE": 3.16, "ωB97M-V": 2.51}, {"member": "Cl", "note": "F* + SiCl(CH₃)₃ → Cl* + SiF(CH₃)₃. Si goes to a terminal F of the same Si atom.", "r²SCAN+rVV10": 1.93, "CCSD(T) on a cluster": 2.11, "HSE06-D3(BJ)": 1.96, "rev-vdW-DF2": 1.83, "RPBE": 2.27, "ωB97M-V": 1.91}, {"member": "NMe₂", "note": "F* + Si(CH₃)₃(NMe₂) → NMe₂* + SiF(CH₃)₃. NMe₂ is dimethylamide. Si goes to a terminal F of the same Si atom.", "r²SCAN+rVV10": 1.2, "CCSD(T) on a cluster": 1.27, "HSE06-D3(BJ)": 1.21, "rev-vdW-DF2": 1.19, "RPBE": 2.23, "ωB97M-V": 1.21}, {"member": "OCH₃", "note": "F* + Si(CH₃)₃(OCH₃) → OCH₃* + SiF(CH₃)₃. Si goes to a terminal F of the same Si atom. No path was converged up to one of its minima, so a higher saddle may lie there. Its own record lists a doubt.", "r²SCAN+rVV10": 1.13, "CCSD(T) on a cluster": 1.23, "HSE06-D3(BJ)": 1.23, "rev-vdW-DF2": 1.15, "RPBE": 1.98, "ωB97M-V": 1.1}], "agreement": {"margin": 0.03, "all methods but CCSD(T) on a cluster and RPBE": {"on_each_member's_sign": {"agree": 5, "disagree": 0}, "on_each_pair's_order": {"agree": 8, "disagree": 0, "too_close_to_tell": 2}}, "all methods": {"on_each_member's_sign": {"agree": 5, "disagree": 0}, "on_each_pair's_order": {"agree": 8, "disagree": 1, "too_close_to_tell": 1}}, "HSE06-D3(BJ) against r²SCAN+rVV10": {"on_each_member's_sign": {"agree": 5, "disagree": 0}, "on_each_pair's_order": {"agree": 8, "disagree": 0, "too_close_to_tell": 2}, "mean_difference": 0.05, "mean_absolute_difference_as_percent_of_the_mean_size": 2.9, "mean_absolute_difference_in_changes_between_members_as_percent_of_their_mean_size": 6.0}, "rev-vdW-DF2 against r²SCAN+rVV10": {"on_each_member's_sign": {"agree": 5, "disagree": 0}, "on_each_pair's_order": {"agree": 9, "disagree": 0, "too_close_to_tell": 1}, "mean_difference": -0.046, "mean_absolute_difference_as_percent_of_the_mean_size": 3.1, "mean_absolute_difference_in_changes_between_members_as_percent_of_their_mean_size": 8.5}, "ωB97M-V against r²SCAN+rVV10": {"on_each_member's_sign": {"agree": 5, "disagree": 0}, "on_each_pair's_order": {"agree": 9, "disagree": 0, "too_close_to_tell": 1}, "mean_difference": -0.016, "mean_absolute_difference_as_percent_of_the_mean_size": 1.2, "mean_absolute_difference_in_changes_between_members_as_percent_of_their_mean_size": 2.8}, "CCSD(T) on a cluster against r²SCAN+rVV10": {"on_each_member's_sign": {"agree": 5, "disagree": 0}, "on_each_pair's_order": {"agree": 9, "disagree": 0, "too_close_to_tell": 1}, "mean_difference": 0.15, "mean_absolute_difference_as_percent_of_the_mean_size": 8.6, "mean_absolute_difference_in_changes_between_members_as_percent_of_their_mean_size": 12.0}, "RPBE against r²SCAN+rVV10": {"on_each_member's_sign": {"agree": 5, "disagree": 0}, "on_each_pair's_order": {"agree": 9, "disagree": 0, "too_close_to_tell": 1}, "mean_difference": 0.658, "mean_absolute_difference_as_percent_of_the_mean_size": 37.9, "mean_absolute_difference_in_changes_between_members_as_percent_of_their_mean_size": 51.3}}}, {"quantity": "the saddle's energy from the gas, in eV", "methods_and_checks": ["A model of a step in thermal atomic layer etching. Materials and reagents are varied systematically, so this pair needn't be a known or workable etch. A star marks what is bound to the surface. Each gas is the one written molecule, though some would condense or form dimers, as those of Al and Ga do strongly. Plane-wave PAW DFT on slabs in the DFT code, with no zero-point terms. A learned potential proposed the structures, r²SCAN+rVV10 converged them, and any other method is a single point on those. This sort missed our check against the temperatures at which chlorosilanes begin to exchange Cl for F on fluoride powders, which tests only an order. Over 14 cases, the path's highest point over the free reagent in r²SCAN+rVV10 put 16 of 22 like pairs (73%) in the measured order, where the mark was 75% and chance gives 50%. No other reagent or sort of surface was tested. Si(CH₃)₄, which doesn't react, lay above SiCl₄ on 5 of the 5 fluorides that have both values, where the mark was 5 of 6. No single step's measured barrier was found. RPBE has no dispersion term, so can put a state that dispersion binds, as it does a large adsorbed molecule, far too high. The methods' agreement is therefore also counted without it. A value “on a cluster” is a hybrid's on the slab, corrected to the named method on a cluster that is cut from it, and so isn't independent of that hybrid's. A search with twice the effort and another seed led DFT to a highest saddle or a product over 0.1 eV lower in 8 of 28 repeated cases (by up to 1.19 eV), and to another sort of outcome in 3. On bare oxides alone, it found a lower one in 4 of 7. "], "members": [{"member": "Br", "note": "F* + SiBr(CH₃)₃ → Br* + SiF(CH₃)₃. Si goes to a terminal F of the same Si atom.", "r²SCAN+rVV10": 1.47, "CCSD(T) on a cluster": 1.62, "HSE06-D3(BJ)": 1.46, "rev-vdW-DF2": 1.47, "RPBE": 2.34, "ωB97M-V": 1.41}, {"member": "CH₃", "note": "F* + Si(CH₃)₄ → CH₃* + SiF(CH₃)₃. Si goes to a terminal F of the same Si atom.", "r²SCAN+rVV10": 2.17, "CCSD(T) on a cluster": 2.4, "HSE06-D3(BJ)": 2.19, "rev-vdW-DF2": 2.16, "RPBE": 3.16, "ωB97M-V": 2.14}, {"member": "Cl", "note": "F* + SiCl(CH₃)₃ → Cl* + SiF(CH₃)₃. Si goes to a terminal F of the same Si atom.", "r²SCAN+rVV10": 1.49, "CCSD(T) on a cluster": 1.66, "HSE06-D3(BJ)": 1.48, "rev-vdW-DF2": 1.46, "RPBE": 2.27, "ωB97M-V": 1.44}, {"member": "NMe₂", "note": "F* + Si(CH₃)₃(NMe₂) → NMe₂* + SiF(CH₃)₃. NMe₂ is dimethylamide. Si goes to a terminal F of the same Si atom.", "r²SCAN+rVV10": 0.62, "CCSD(T) on a cluster": 0.71, "HSE06-D3(BJ)": 0.71, "rev-vdW-DF2": 0.74, "RPBE": 2.23, "ωB97M-V": 0.57}, {"member": "OCH₃", "note": "F* + Si(CH₃)₃(OCH₃) → OCH₃* + SiF(CH₃)₃. Si goes to a terminal F of the same Si atom. No path was converged up to one of its minima, so a higher saddle may lie there. Its own record lists a doubt.", "r²SCAN+rVV10": 0.67, "CCSD(T) on a cluster": 0.76, "HSE06-D3(BJ)": 0.74, "rev-vdW-DF2": 0.77, "RPBE": 1.98, "ωB97M-V": 0.62}], "agreement": {"margin": 0.03, "all methods but CCSD(T) on a cluster and RPBE": {"on_each_member's_sign": {"agree": 5, "disagree": 0}, "on_each_pair's_order": {"agree": 8, "disagree": 0, "too_close_to_tell": 2}}, "all methods": {"on_each_member's_sign": {"agree": 5, "disagree": 0}, "on_each_pair's_order": {"agree": 8, "disagree": 2}}, "HSE06-D3(BJ) against r²SCAN+rVV10": {"on_each_member's_sign": {"agree": 5, "disagree": 0}, "on_each_pair's_order": {"agree": 8, "disagree": 0, "too_close_to_tell": 2}, "mean_difference": 0.032, "mean_absolute_difference_as_percent_of_the_mean_size": 3.1, "mean_absolute_difference_in_changes_between_members_as_percent_of_their_mean_size": 7.1}, "rev-vdW-DF2 against r²SCAN+rVV10": {"on_each_member's_sign": {"agree": 5, "disagree": 0}, "on_each_pair's_order": {"agree": 8, "disagree": 0, "too_close_to_tell": 2}, "mean_difference": 0.036, "mean_absolute_difference_as_percent_of_the_mean_size": 4.0, "mean_absolute_difference_in_changes_between_members_as_percent_of_their_mean_size": 10.5}, "ωB97M-V against r²SCAN+rVV10": {"on_each_member's_sign": {"agree": 5, "disagree": 0}, "on_each_pair's_order": {"agree": 9, "disagree": 0, "too_close_to_tell": 1}, "mean_difference": -0.048, "mean_absolute_difference_as_percent_of_the_mean_size": 3.7, "mean_absolute_difference_in_changes_between_members_as_percent_of_their_mean_size": 1.5}, "CCSD(T) on a cluster against r²SCAN+rVV10": {"on_each_member's_sign": {"agree": 5, "disagree": 0}, "on_each_pair's_order": {"agree": 9, "disagree": 0, "too_close_to_tell": 1}, "mean_difference": 0.146, "mean_absolute_difference_as_percent_of_the_mean_size": 11.4, "mean_absolute_difference_in_changes_between_members_as_percent_of_their_mean_size": 9.2}, "RPBE against r²SCAN+rVV10": {"on_each_member's_sign": {"agree": 5, "disagree": 0}, "on_each_pair's_order": {"agree": 8, "disagree": 1, "too_close_to_tell": 1}, "mean_difference": 1.11, "mean_absolute_difference_as_percent_of_the_mean_size": 86.6, "mean_absolute_difference_in_changes_between_members_as_percent_of_their_mean_size": 53.6}}}, {"quantity": "the adsorption energy, in eV", "methods_and_checks": ["A model of a step in thermal atomic layer etching. Materials and reagents are varied systematically, so this pair needn't be a known or workable etch. A star marks what is bound to the surface. Each gas is the one written molecule, though some would condense or form dimers, as those of Al and Ga do strongly. Plane-wave PAW DFT on slabs in the DFT code, with no zero-point terms. A learned potential proposed the structures, r²SCAN+rVV10 converged them, and any other method is a single point on those. This sort missed our check against the temperatures at which chlorosilanes begin to exchange Cl for F on fluoride powders, which tests only an order. Over 14 cases, the path's highest point over the free reagent in r²SCAN+rVV10 put 16 of 22 like pairs (73%) in the measured order, where the mark was 75% and chance gives 50%. No other reagent or sort of surface was tested. Si(CH₃)₄, which doesn't react, lay above SiCl₄ on 5 of the 5 fluorides that have both values, where the mark was 5 of 6. No single step's measured barrier was found. RPBE has no dispersion term, so can put a state that dispersion binds, as it does a large adsorbed molecule, far too high. The methods' agreement is therefore also counted without it. A value “on a cluster” is a hybrid's on the slab, corrected to the named method on a cluster that is cut from it, and so isn't independent of that hybrid's. A search with twice the effort and another seed led DFT to a highest saddle or a product over 0.1 eV lower in 8 of 28 repeated cases (by up to 1.19 eV), and to another sort of outcome in 3. On bare oxides alone, it found a lower one in 4 of 7. "], "members": [{"member": "Br", "note": "F* + SiBr(CH₃)₃ → Br* + SiF(CH₃)₃.", "r²SCAN+rVV10": -0.44, "CCSD(T) on a cluster": -0.45, "HSE06-D3(BJ)": -0.5, "rev-vdW-DF2": -0.37, "RPBE": 0.26, "ωB97M-V": -0.47}, {"member": "CH₃", "note": "F* + Si(CH₃)₄ → CH₃* + SiF(CH₃)₃.", "r²SCAN+rVV10": -0.35, "CCSD(T) on a cluster": -0.36, "HSE06-D3(BJ)": -0.4, "rev-vdW-DF2": -0.29, "RPBE": 0.23, "ωB97M-V": -0.37}, {"member": "Cl", "note": "F* + SiCl(CH₃)₃ → Cl* + SiF(CH₃)₃.", "r²SCAN+rVV10": -0.44, "CCSD(T) on a cluster": -0.45, "HSE06-D3(BJ)": -0.48, "rev-vdW-DF2": -0.37, "RPBE": 0.23, "ωB97M-V": -0.47}, {"member": "NMe₂", "note": "F* + Si(CH₃)₃(NMe₂) → NMe₂* + SiF(CH₃)₃. NMe₂ is dimethylamide.", "r²SCAN+rVV10": -0.58, "CCSD(T) on a cluster": -0.56, "HSE06-D3(BJ)": -0.49, "rev-vdW-DF2": -0.45, "RPBE": 0.91, "ωB97M-V": -0.64}, {"member": "OCH₃", "note": "F* + Si(CH₃)₃(OCH₃) → OCH₃* + SiF(CH₃)₃. Its own record lists a doubt.", "r²SCAN+rVV10": -0.46, "CCSD(T) on a cluster": -0.47, "HSE06-D3(BJ)": -0.49, "rev-vdW-DF2": -0.38, "RPBE": 0.32, "ωB97M-V": -0.48}], "agreement": {"margin": 0.03, "all methods but CCSD(T) on a cluster and RPBE": {"on_each_member's_sign": {"agree": 5, "disagree": 0}, "on_each_pair's_order": {"agree": 4, "disagree": 0, "too_close_to_tell": 6}}, "all methods": {"on_each_member's_sign": {"agree": 0, "disagree": 5}, "on_each_pair's_order": {"agree": 0, "disagree": 5, "too_close_to_tell": 5}}, "HSE06-D3(BJ) against r²SCAN+rVV10": {"on_each_member's_sign": {"agree": 5, "disagree": 0}, "on_each_pair's_order": {"agree": 4, "disagree": 0, "too_close_to_tell": 6}, "mean_difference": -0.018, "mean_absolute_difference_as_percent_of_the_mean_size": 11.9, "mean_absolute_difference_in_changes_between_members_as_percent_of_their_mean_size": 66.7}, "rev-vdW-DF2 against r²SCAN+rVV10": {"on_each_member's_sign": {"agree": 5, "disagree": 0}, "on_each_pair's_order": {"agree": 7, "disagree": 0, "too_close_to_tell": 3}, "mean_difference": 0.082, "mean_absolute_difference_as_percent_of_the_mean_size": 18.1, "mean_absolute_difference_in_changes_between_members_as_percent_of_their_mean_size": 31.2}, "ωB97M-V against r²SCAN+rVV10": {"on_each_member's_sign": {"agree": 5, "disagree": 0}, "on_each_pair's_order": {"agree": 7, "disagree": 0, "too_close_to_tell": 3}, "mean_difference": -0.032, "mean_absolute_difference_as_percent_of_the_mean_size": 7.0, "mean_absolute_difference_in_changes_between_members_as_percent_of_their_mean_size": 18.8}, "CCSD(T) on a cluster against r²SCAN+rVV10": {"on_each_member's_sign": {"agree": 5, "disagree": 0}, "on_each_pair's_order": {"agree": 7, "disagree": 0, "too_close_to_tell": 3}, "mean_difference": -0.004, "mean_absolute_difference_as_percent_of_the_mean_size": 2.6, "mean_absolute_difference_in_changes_between_members_as_percent_of_their_mean_size": 12.5}, "RPBE against r²SCAN+rVV10": {"on_each_member's_sign": {"agree": 0, "disagree": 5}, "on_each_pair's_order": {"agree": 0, "disagree": 5, "too_close_to_tell": 5}, "mean_difference": 0.844, "mean_absolute_difference_as_percent_of_the_mean_size": 185.9, "mean_absolute_difference_in_changes_between_members_as_percent_of_their_mean_size": 402.1}}}, {"quantity": "the reaction energy, in eV", "methods_and_checks": ["A model of a step in thermal atomic layer etching. Materials and reagents are varied systematically, so this pair needn't be a known or workable etch. A star marks what is bound to the surface. Each gas is the one written molecule, though some would condense or form dimers, as those of Al and Ga do strongly. Plane-wave PAW DFT on slabs in the DFT code, with no zero-point terms. A learned potential proposed the structures, r²SCAN+rVV10 converged them, and any other method is a single point on those. This sort missed our check against the temperatures at which chlorosilanes begin to exchange Cl for F on fluoride powders, which tests only an order. Over 14 cases, the path's highest point over the free reagent in r²SCAN+rVV10 put 16 of 22 like pairs (73%) in the measured order, where the mark was 75% and chance gives 50%. No other reagent or sort of surface was tested. Si(CH₃)₄, which doesn't react, lay above SiCl₄ on 5 of the 5 fluorides that have both values, where the mark was 5 of 6. No single step's measured barrier was found. RPBE has no dispersion term, so can put a state that dispersion binds, as it does a large adsorbed molecule, far too high. The methods' agreement is therefore also counted without it. A value “on a cluster” is a hybrid's on the slab, corrected to the named method on a cluster that is cut from it, and so isn't independent of that hybrid's. A search with twice the effort and another seed led DFT to a highest saddle or a product over 0.1 eV lower in 8 of 28 repeated cases (by up to 1.19 eV), and to another sort of outcome in 3. On bare oxides alone, it found a lower one in 4 of 7. "], "members": [{"member": "Br", "note": "F* + SiBr(CH₃)₃ → Br* + SiF(CH₃)₃.", "r²SCAN+rVV10": 0.19, "CCSD(T) on a cluster": 0.21, "HSE06-D3(BJ)": 0.15, "rev-vdW-DF2": 0.16, "RPBE": 0.24, "ωB97M-V": 0.16}, {"member": "CH₃", "note": "F* + Si(CH₃)₄ → CH₃* + SiF(CH₃)₃.", "r²SCAN+rVV10": -0.27, "CCSD(T) on a cluster": -0.23, "HSE06-D3(BJ)": -0.28, "rev-vdW-DF2": -0.3, "RPBE": -0.23, "ωB97M-V": -0.3}, {"member": "Cl", "note": "F* + SiCl(CH₃)₃ → Cl* + SiF(CH₃)₃.", "r²SCAN+rVV10": 0.14, "CCSD(T) on a cluster": 0.16, "HSE06-D3(BJ)": 0.12, "rev-vdW-DF2": 0.12, "RPBE": 0.17, "ωB97M-V": 0.12}, {"member": "NMe₂", "note": "F* + Si(CH₃)₃(NMe₂) → NMe₂* + SiF(CH₃)₃. NMe₂ is dimethylamide.", "r²SCAN+rVV10": -0.42, "CCSD(T) on a cluster": -0.4, "HSE06-D3(BJ)": -0.45, "rev-vdW-DF2": -0.41, "RPBE": -0.21, "ωB97M-V": -0.46}, {"member": "OCH₃", "note": "F* + Si(CH₃)₃(OCH₃) → OCH₃* + SiF(CH₃)₃. Its own record lists a doubt.", "r²SCAN+rVV10": -0.27, "CCSD(T) on a cluster": -0.26, "HSE06-D3(BJ)": -0.29, "rev-vdW-DF2": -0.27, "RPBE": -0.19, "ωB97M-V": -0.29}], "agreement": {"margin": 0.03, "all methods but CCSD(T) on a cluster and RPBE": {"on_each_member's_sign": {"agree": 5, "disagree": 0}, "on_each_pair's_order": {"agree": 8, "disagree": 0, "too_close_to_tell": 2}}, "all methods": {"on_each_member's_sign": {"agree": 5, "disagree": 0}, "on_each_pair's_order": {"agree": 6, "disagree": 0, "too_close_to_tell": 4}}, "HSE06-D3(BJ) against r²SCAN+rVV10": {"on_each_member's_sign": {"agree": 5, "disagree": 0}, "on_each_pair's_order": {"agree": 8, "disagree": 0, "too_close_to_tell": 2}, "mean_difference": -0.024, "mean_absolute_difference_as_percent_of_the_mean_size": 9.3, "mean_absolute_difference_in_changes_between_members_as_percent_of_their_mean_size": 4.3}, "rev-vdW-DF2 against r²SCAN+rVV10": {"on_each_member's_sign": {"agree": 5, "disagree": 0}, "on_each_pair's_order": {"agree": 9, "disagree": 0, "too_close_to_tell": 1}, "mean_difference": -0.014, "mean_absolute_difference_as_percent_of_the_mean_size": 7.0, "mean_absolute_difference_in_changes_between_members_as_percent_of_their_mean_size": 6.7}, "ωB97M-V against r²SCAN+rVV10": {"on_each_member's_sign": {"agree": 5, "disagree": 0}, "on_each_pair's_order": {"agree": 9, "disagree": 0, "too_close_to_tell": 1}, "mean_difference": -0.028, "mean_absolute_difference_as_percent_of_the_mean_size": 10.9, "mean_absolute_difference_in_changes_between_members_as_percent_of_their_mean_size": 3.1}, "CCSD(T) on a cluster against r²SCAN+rVV10": {"on_each_member's_sign": {"agree": 5, "disagree": 0}, "on_each_pair's_order": {"agree": 9, "disagree": 0, "too_close_to_tell": 1}, "mean_difference": 0.022, "mean_absolute_difference_as_percent_of_the_mean_size": 8.5, "mean_absolute_difference_in_changes_between_members_as_percent_of_their_mean_size": 3.7}, "RPBE against r²SCAN+rVV10": {"on_each_member's_sign": {"agree": 5, "disagree": 0}, "on_each_pair's_order": {"agree": 7, "disagree": 0, "too_close_to_tell": 3}, "mean_difference": 0.082, "mean_absolute_difference_as_percent_of_the_mean_size": 31.8, "mean_absolute_difference_in_changes_between_members_as_percent_of_their_mean_size": 24.5}}}]}